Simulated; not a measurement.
{"formula": "Hf4GaC2Te", "space_group": "P-6m2", "property": "relaxed structure and formation energy", "method": {"name": "r²SCAN", "program": "dft", "known_error": "On alloys and other crystals with few anions or none in our tests, it missed measured formation enthalpies by 0.05 eV per atom and volumes by 1.5% on average. Its competing phases and elements may have used any of our builds. Put on one zero, their energies agreed within 0.13 meV per atom in nine of ten, but about one magnetic run in fifty ended in another state."}, "notes": ["A learned potential took the relaxation's first steps, and DFT finished it. No distortion of lower symmetry was looked for, except any that an order of spins or orbitals brings, so the crystal may be unstable against one.", "The values with spin–orbit coupling rest on a further run, with no atom moved. All the others leave it out.", "The hull is built from a list of measured and predicted phases of these elements, in the same method. Most of those were relaxed by a learned potential and then loosely by DFT, which in a few left the potential's cell as it was.", "In our tests the cohesive energies of 22 transition metals missed by 0.4 eV per atom on average, and a compound carries its elements' errors in proportion.", "The states at the Fermi level are averaged over about 0.1 eV.", "A label such as Hf1 counts that element's sites, in the structure's order.", "Our list of phases has no other structure of this formula, so none was compared."], "structure": {"cell": {"a": 3.394, "c": 13.525}, "sites": [["Hf", "2g", 0, 0, 0.3406], ["Hf", "2h", "1/3", "2/3", 0.1624], ["Ga", "1a", 0, 0, 0], ["C", "2i", "2/3", "1/3", 0.2516], ["Te", "1d", "1/3", "2/3", 0.5]], "relaxed_in": "r²SCAN", "before_relaxation": {"source": "a calculated one from the Open Quantum Materials Database", "space_group": "P-6m2", "cell": {"a": 3.393, "c": 13.626}, "sites": [["Hf", "2g", 0, 0, 0.3399], ["Hf", "2h", "1/3", "2/3", 0.1627], ["Ga", "1a", 0, 0, 0], ["C", "2i", "2/3", "1/3", 0.2509], ["Te", "1d", "1/3", "2/3", 0.5]]}}, "values": {"formation_energy_eV_per_atom": -0.856, "energy_above_hull_meV_per_atom": 67, "cohesive_energy_eV_per_atom": 6.58, "band_gap_eV": 0.0, "states_at_fermi_level_per_eV_per_atom": 0.19, "unenhanced_sommerfeld_coefficient_mJ_per_K2_per_mol_of_atoms": 0.44, "density_g_per_cm3": 11.51, "volume_Å3_per_atom": 16.87, "magnetic_order": "none", "formation_energy_with_spin_orbit_eV_per_atom": -0.855, "band_gap_with_spin_orbit_eV": 0.0, "states_at_fermi_level_with_spin_orbit_per_eV_per_atom": 0.19, "dimensions_of_bonding": 3, "is_polar": false, "nearest_neighbours_Å": {"Hf–C": 2.3, "Hf–Te": 2.91, "Hf–Ga": 2.94}, "neighbours": {"Hf1": "3 C at 2.30 Å, 3 Te at 2.91 Å and 9 Hf (3 at 3.11 and 6 at 3.39 Å) [HfC₃Te₃ octahedron, angles 71 to 96°]", "Hf2": "3 C at 2.30 Å, 3 Ga at 2.94 Å and 9 Hf (3 at 3.11 and 6 at 3.39 Å)", "Ga": "6 Hf at 2.94 Å [distorted trigonal prism]", "C": "6 Hf at 2.30 Å", "Te": "6 Hf at 2.91 Å and 6 Te at 3.39 Å"}, "shortest_distances_of_other_pairs_Å": {"Ga–Ga": 3.39}, "lowest_mixture_of_other_formulas": [{"formula": "Hf3GaC2", "space_group": "P6_3/mmc", "share_of_atoms": 0.438, "formation_energy_eV_per_atom": -0.954, "structure_is_from": "Alexandria"}, {"formula": "Hf3GaC", "space_group": "Cmcm", "share_of_atoms": 0.26, "formation_energy_eV_per_atom": -0.771, "structure_is_from": "Alexandria"}, {"formula": "HfTe2", "space_group": "P-3m1", "share_of_atoms": 0.188, "formation_energy_eV_per_atom": -0.994, "structure_is_from": "the Materials Project"}, {"formula": "Hf6C5", "space_group": "C2/m", "share_of_atoms": 0.115, "formation_energy_eV_per_atom": -1.04, "structure_is_from": "Alexandria"}], "energy_above_that_mixture_meV_per_atom": 67}, "notes_on_the_results": {"notes": ["Through its 3 C and 3 Te, Hf1 shares a face with 1 Hf, edges with 9 Hf, and corners with 9 Hf (Hf–C/Te–Hf 141 to 180°). Through its 3 C, Hf2 shares edges with 3 Hf, and corners with 9 Hf (Hf–C–Hf 95 to 180°). That count leaves out Ga.", "The formation energy is relative to hcp Hf, α-Ga, graphite and trigonal Te.", "No lower state came from starting with parallel spins."]}, "run_times": {"relaxation_and_ground_state": ["The learned potential PET-MAD, first guess at the structure, which DFT may not use (8 atoms): 11 s on 4 vCPUs (Intel Xeon).", "r²SCAN single point, 5 runs (8 atoms): from 10 s (363 k-points, light settings) to 23 s (900 k-points) on 4 vCPUs (AMD EPYC), summing to 80 s.", "r²SCAN relaxation (8 atoms, 363 k-points, 5 steps): 19 s on 4 vCPUs (AMD EPYC).", "r²SCAN relaxation (8 atoms, 900 k-points, 4 steps): 13 s on 16 vCPUs (AMD EPYC).", "r²SCAN single point with band energies (8 atoms, 432 k-points, bands at 144 k-points): 37 s on 4 vCPUs (AMD EPYC).", "r²SCAN single point with density of states (8 atoms, 243 k-points, 1,944-point k-mesh for the density of states): 31 s on 4 vCPUs (AMD EPYC).", "r²SCAN+SOC single point with density of states (8 atoms, 243 k-points, 1,944-point k-mesh for the density of states): 32 s on 16 vCPUs (AMD EPYC).", "Together these used 24 vCPU-minutes."]}}